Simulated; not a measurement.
{"material": "TaRh₃ on Ga₂AsP(001)", "family": "metallic compounds on III–V and II–VI semiconductors", "design": {"semiconductor": "Ga2AsP", "face": "(001)", "contact": "TaRh3"}, "name": "TaRh₃ on Ga₂AsP(001)", "semiconductor": "Ga2AsP", "semiconductor_face": "(001)", "contact": "TaRh3", "contact_structure": "relaxed from COD 1537859", "contact_space_group": "Pm-3m", "spin": "none, so any magnetic order is left out", "terminating_element": null, "segregated_element": null, "method": "Periodic cells of alternating semiconductor and contact, each with two interfaces and its own orientation of the contact, which takes the strain. The learned potential PET-MAD chose each cell's endings and arrangement. Our DFT code then relaxed all but the semiconductor's middle in r²SCAN (PAW, 480 eV). A barrier joins r²SCAN's Fermi level to the bulk's HSE06 band edges through the electrostatic potential in that middle, with spin–orbit coupling in the valence edge. It and the interface energy are means of the cell's two interfaces. The interface energy is against the bulk semiconductor and the strained contact, whose strain energy is the learned potential's, at the chemical potentials given, which are in the middle of any range that is left free, and against the pure element for any added atoms. That with no reservoir has each cell at the potentials that favour it least, of those that the two crystals allow with the difference between the two mixed elements held as given. A relaxation has settled once its forces are under 0.12 eV/Å and the next step promises under 0.03 eV, or once they are under 0.35 eV/Å and two steps have gained under 0.03 eV.", "check_against_measurements": {"summary": "This method failed its comparison with measurements on such contacts. Against 47 published barriers of cleanly laid contacts on III–V crystals, nearly all pure metals and two on an antimony-covered face, it was 0.30 eV off (root mean square), and 0.19 eV too low on average. The difference between two contacts on one crystal was 0.22 eV off, which is worse than the 0.17 eV of predicting none, though the difference between two semiconductors under one metal did beat that. These compounds, the ordered alloys and interface energies are unchecked. So these values are this method's, and aren't known to be a real contact's.", "properties": {}}, "notes": ["with one cell, the barrier is that of the arrangement found, and another search could give a different one", "arsenic's chemical potential is against its layers as r²SCAN relaxed them, which lie much further apart than in grey arsenic", "every interface is clean and at 0 K; the search lets the outer 3 to 4 Å of each crystal mix, which for a reactive metal can take up most or all of the contact, as that may be only 11 Å thick", "the search is short and can miss the lowest arrangement, and the barriers have no image lowering or band bending", "the k-mesh is shifted to leave out the zone's centre, so states at a band's very edge aren't sampled; a negative barrier means that the Fermi level lies in the band, and its size is rough", "VASP supplied the band edges' small steps from the k-mesh to the true extrema, and the spin–orbit shift", "the two mixed elements' chemical potentials differ as the energies of formation of GaAs and GaP do, or as nearly as the contact allows", "Ga₂AsP is an ordered crystal, which stands for the alloy with equal parts"], "caution": "Some of these results are doubtful; see the notes after them.", "electron_barrier_eV": 0.86, "hole_barrier_eV": 0.95, "hse06_band_gap_eV": 1.81, "interface_energy_J_per_m2": 0.15, "interface_energy_with_no_reservoir_J_per_m2": 0.83, "values_are": "means over the cells", "cells_without_a_result": 0, "barrier_standard_error_eV": 0.14, "barrier_standard_error_is": "from the 0.14 eV by which such a contact's cells usually scatter", "chemical_potentials_against_the_elements_eV": {"Ga": -0.44, "As": -0.44, "P": -0.59, "Ta": -1.3, "Rh": -0.43}, "cells": [{"contact_face": "(100)", "contact_strains_percent": [1.7, 1.7], "area_angstrom2": 61.8, "formula": "As20Ga36P20Rh44Ta12", "electron_barrier_eV": 0.86, "hole_barrier_eV": 0.95, "interface_energy_J_per_m2": 0.15, "k_mesh": [4, 4, 1], "largest_force_eV_per_angstrom": 0.052, "relaxation_settled": true, "thickest_mixed_layer_angstrom": 0.0, "contact_atoms": 56, "contact_atoms_over_3.6_angstrom_from_the_semiconductors": 32, "structure_from_the_learned_potential": {"lattice_angstrom": [[7.861, 0.0, 0.0], [0.0, 7.861, 0.0], [-1.969, -1.949, 39.335]], "species": ["Rh", "Rh", "Rh", "Rh", "Ta", "Ta", "Ta", "Ta", "Rh", "Rh", "Rh", "Rh", "Rh", "Rh", "Rh", "Rh", "P", "P", "P", "P", "Ga", "Ga", "Ga", "Ga", "As", "As", "As", "As", "Ga", "Ga", "Ga", "Ga", "P", "P", "P", "P", "Ga", "Ga", "Ga", "Ga", "As", "As", "As", "As", "Ga", "Ga", "Ga", "Ga", "P", "P", "P", "P", "Ga", "Ga", "Ga", "Ga", "As", "As", "As", "As", "Ga", "Ga", "Ga", "Ga", "P", "P", "P", "P", "Ga", "Ga", "Ga", "Ga", "As", "As", "As", "As", "Ga", "Ga", "Ga", "Ga", "P", "P", "P", "P", "Ga", "Ga", "Ga", "Ga", "As", "As", "As", "As", "Rh", "Rh", "Rh", "Rh", "Rh", "Rh", "Rh", "Rh", "Ta", "Ta", "Ta", "Ta", "Rh", "Rh", "Rh", "Rh", "Rh", "Rh", "Rh", "Rh", "Rh", "Rh", "Rh", "Rh", "Rh", "Rh", "Rh", "Rh", "Ta", "Ta", "Ta", "Ta", "Rh", "Rh", "Rh", "Rh", "Rh", "Rh", "Rh", "Rh"], "cartesian_positions_angstrom": [[5.898, 3.915, -15.816], [5.899, 7.845, -15.816], [1.968, 3.914, -15.816], [1.968, 7.845, -15.816], [-0.0, 1.948, -15.754], [3.93, 5.878, -15.754], [-0.001, 5.88, -15.754], [3.929, 1.949, -15.754], [5.898, 1.947, -13.863], [1.968, 5.878, -13.863], [5.898, 5.878, -13.863], [1.968, 1.947, -13.863], [0.002, 3.912, -13.834], [3.933, 7.843, -13.834], [3.933, 3.912, -13.834], [0.003, 7.843, -13.834], [5.897, 7.843, -12.62], [1.967, 7.843, -12.62], [5.897, 3.912, -12.62], [1.966, 3.912, -12.62], [3.93, 3.931, -11.168], [3.93, 7.862, -11.168], [-0.0, 3.931, -11.168], [0.0, 7.862, -11.169], [3.93, 1.965, -9.748], [-0.0, 5.896, -9.748], [-0.001, 1.965, -9.748], [3.931, 5.896, -9.748], [5.895, 5.895, -8.302], [1.965, 1.965, -8.302], [5.895, 1.964, -8.301], [1.965, 5.895, -8.302], [5.895, -0.002, -6.965], [5.895, 3.93, -6.965], [1.965, 7.86, -6.966], [1.965, 3.929, -6.965], [0.0, 0.0, -5.61], [7.861, 3.931, -5.61], [3.93, 7.862, -5.61], [3.93, 3.931, -5.61], [0.0, 1.965, -4.171], [0.0, 5.896, -4.171], [3.93, 1.965, -4.171], [3.93, 5.896, -4.171], [5.896, 1.965, -2.731], [5.896, 5.896, -2.731], [1.965, 1.965, -2.731], [1.965, 5.896, -2.731], [5.896, 0.0, -1.39], [5.896, 3.931, -1.39], [1.965, 7.862, -1.39], [1.965, 3.931, -1.39], [0.0, 0.0, -0.048], [7.861, 3.931, -0.048], [3.93, 7.862, -0.048], [3.93, 3.931, -0.048], [0.0, 1.965, 1.39], [0.0, 5.896, 1.39], [3.93, 1.965, 1.39], [3.93, 5.896, 1.39], [5.896, 1.965, 2.83], [5.896, 5.896, 2.83], [1.965, 1.965, 2.83], [1.965, 5.896, 2.83], [5.896, 0.0, 4.172], [5.896, 3.931, 4.172], [1.965, 7.862, 4.172], [1.965, 3.931, 4.172], [0.0, 0.0, 5.513], [7.861, 3.931, 5.513], [3.93, 7.862, 5.513], [3.93, 3.931, 5.513], [-0.001, 1.964, 6.966], [-0.001, 5.895, 6.965], [3.93, 1.964, 6.966], [3.929, 5.895, 6.965], [5.895, 5.897, 8.392], [1.965, 1.966, 8.392], [5.895, 1.966, 8.392], [1.964, 5.897, 8.392], [5.896, 3.931, 9.748], [1.966, 3.931, 9.748], [1.966, 7.861, 9.749], [5.896, 7.86, 9.749], [0.001, 3.93, 11.054], [3.931, 3.93, 11.056], [3.931, 7.86, 11.056], [0.001, 7.861, 11.057], [3.93, 1.963, 12.567], [-0.0, 1.965, 12.567], [3.93, 5.894, 12.567], [-0.001, 5.892, 12.567], [5.893, 1.963, 14.032], [1.962, 5.894, 14.032], [5.893, 5.894, 14.033], [1.962, 1.963, 14.033], [-0.001, 7.859, 14.045], [3.929, 7.859, 14.047], [3.929, 3.929, 14.048], [-0.001, 3.929, 14.049], [1.96, 7.859, 15.881], [5.892, 7.86, 15.881], [5.89, 3.928, 15.881], [1.961, 3.929, 15.882], [3.928, 5.895, 15.957], [-0.002, 1.963, 15.957], [3.929, 1.964, 15.957], [-0.002, 5.896, 15.957], [5.894, 5.894, 17.849], [5.894, 1.963, 17.849], [1.964, 5.894, 17.849], [1.964, 1.963, 17.849], [-0.003, 3.929, 17.842], [-0.003, 7.86, 17.843], [3.927, 3.929, 17.843], [3.927, 7.86, 17.843], [-0.002, 5.895, 19.739], [-0.002, 1.965, 19.739], [3.928, 5.895, 19.739], [3.928, 1.965, 19.739], [5.892, 3.93, 19.734], [5.892, 7.861, 19.734], [1.961, 3.93, 19.734], [1.962, 7.861, 19.734], [5.895, 5.894, 21.642], [5.895, 1.963, 21.643], [1.964, 5.894, 21.643], [1.964, 1.963, 21.642], [-0.002, 3.93, 21.636], [-0.002, 7.861, 21.636], [3.928, 3.93, 21.636], [3.928, 7.861, 21.636]]}, "structure_relaxed_in_r2scan": {"lattice_angstrom": [[7.861, 0.0, 0.0], [0.0, 7.861, 0.0], [-1.97, -1.955, 39.27]], "species": ["Rh", "Rh", "Rh", "Rh", "Ta", "Ta", "Ta", "Ta", "Rh", "Rh", "Rh", "Rh", "Rh", "Rh", "Rh", "Rh", "P", "P", "P", "P", "Ga", "Ga", "Ga", "Ga", "As", "As", "As", "As", "Ga", "Ga", "Ga", "Ga", "P", "P", "P", "P", "Ga", "Ga", "Ga", "Ga", "As", "As", "As", "As", "Ga", "Ga", "Ga", "Ga", "P", "P", "P", "P", "Ga", "Ga", "Ga", "Ga", "As", "As", "As", "As", "Ga", "Ga", "Ga", "Ga", "P", "P", "P", "P", "Ga", "Ga", "Ga", "Ga", "As", "As", "As", "As", "Ga", "Ga", "Ga", "Ga", "P", "P", "P", "P", "Ga", "Ga", "Ga", "Ga", "As", "As", "As", "As", "Rh", "Rh", "Rh", "Rh", "Rh", "Rh", "Rh", "Rh", "Ta", "Ta", "Ta", "Ta", "Rh", "Rh", "Rh", "Rh", "Rh", "Rh", "Rh", "Rh", "Rh", "Rh", "Rh", "Rh", "Rh", "Rh", "Rh", "Rh", "Ta", "Ta", "Ta", "Ta", "Rh", "Rh", "Rh", "Rh", "Rh", "Rh", "Rh", "Rh"], "cartesian_positions_angstrom": [[5.897, 3.918, -15.771], [5.897, 7.849, -15.771], [1.967, 3.918, -15.771], [1.967, 7.849, -15.771], [0.001, 1.953, -15.729], [3.932, 5.884, -15.729], [0.001, 5.884, -15.729], [3.932, 1.953, -15.729], [5.897, 1.953, -13.861], [1.966, 5.884, -13.861], [5.897, 5.884, -13.861], [1.966, 1.953, -13.861], [0.001, 3.92, -13.826], [3.932, 7.85, -13.826], [3.932, 3.92, -13.826], [0.001, 7.85, -13.826], [5.897, 7.849, -12.608], [1.966, 7.849, -12.608], [5.897, 3.918, -12.608], [1.966, 3.918, -12.608], [3.931, 3.927, -11.18], [3.931, 7.858, -11.18], [0.001, 3.927, -11.18], [0.001, 7.858, -11.18], [3.932, 1.962, -9.754], [0.001, 5.893, -9.754], [0.0, 1.962, -9.753], [3.931, 5.893, -9.754], [5.896, 5.895, -8.308], [1.966, 1.964, -8.308], [5.896, 1.964, -8.306], [1.966, 5.895, -8.308], [5.896, -0.001, -6.957], [5.896, 3.93, -6.956], [1.965, 7.86, -6.957], [1.965, 3.93, -6.957], [0.0, 0.0, -5.61], [7.861, 3.931, -5.61], [3.93, 7.862, -5.61], [3.93, 3.931, -5.61], [0.0, 1.965, -4.171], [0.0, 5.896, -4.171], [3.93, 1.965, -4.171], [3.93, 5.896, -4.171], [5.896, 1.965, -2.731], [5.896, 5.896, -2.731], [1.965, 1.965, -2.731], [1.965, 5.896, -2.731], [5.896, 0.0, -1.39], [5.896, 3.931, -1.39], [1.965, 7.862, -1.39], [1.965, 3.931, -1.39], [0.0, 0.0, -0.048], [7.861, 3.931, -0.048], [3.93, 7.862, -0.048], [3.93, 3.931, -0.048], [0.0, 1.965, 1.39], [0.0, 5.896, 1.39], [3.93, 1.965, 1.39], [3.93, 5.896, 1.39], [5.896, 1.965, 2.83], [5.896, 5.896, 2.83], [1.965, 1.965, 2.83], [1.965, 5.896, 2.83], [5.896, 0.0, 4.172], [5.896, 3.931, 4.172], [1.965, 7.862, 4.172], [1.965, 3.931, 4.172], [0.0, 0.0, 5.513], [7.861, 3.931, 5.513], [3.93, 7.862, 5.513], [3.93, 3.931, 5.513], [-0.001, 1.965, 6.954], [-0.001, 5.896, 6.954], [3.93, 1.965, 6.954], [3.929, 5.896, 6.954], [5.894, 5.895, 8.398], [1.964, 1.964, 8.399], [5.894, 1.964, 8.399], [1.964, 5.895, 8.398], [5.893, 3.93, 9.738], [1.963, 3.93, 9.738], [1.963, 7.86, 9.738], [5.894, 7.86, 9.738], [-0.002, 3.929, 11.068], [3.928, 3.929, 11.069], [3.928, 7.859, 11.069], [-0.002, 7.859, 11.07], [3.928, 1.963, 12.562], [-0.002, 1.964, 12.562], [3.929, 5.894, 12.562], [-0.002, 5.893, 12.562], [5.893, 1.963, 14.073], [1.963, 5.894, 14.073], [5.893, 5.894, 14.073], [1.963, 1.963, 14.073], [-0.003, 7.859, 14.086], [3.928, 7.859, 14.086], [3.928, 3.928, 14.087], [-0.003, 3.928, 14.087], [1.962, 7.859, 15.879], [5.893, 7.859, 15.879], [5.893, 3.928, 15.879], [1.962, 3.928, 15.879], [3.928, 5.894, 15.954], [-0.002, 1.962, 15.954], [3.928, 1.963, 15.954], [-0.002, 5.894, 15.954], [5.893, 5.894, 17.842], [5.893, 1.963, 17.842], [1.962, 5.894, 17.842], [1.962, 1.963, 17.842], [-0.003, 3.928, 17.847], [-0.003, 7.859, 17.847], [3.928, 3.928, 17.847], [3.928, 7.859, 17.847], [-0.003, 5.894, 19.73], [-0.003, 1.963, 19.73], [3.928, 5.894, 19.73], [3.928, 1.963, 19.73], [5.893, 3.928, 19.721], [5.893, 7.859, 19.721], [1.962, 3.928, 19.721], [1.962, 7.859, 19.721], [5.893, 5.894, 21.618], [5.892, 1.963, 21.618], [1.962, 5.894, 21.618], [1.962, 1.963, 21.618], [-0.003, 3.928, 21.621], [-0.003, 7.859, 21.621], [3.927, 3.928, 21.621], [3.927, 7.859, 21.621]]}}], "notes_on_the_results": {"notes": ["in cell 1 the two interfaces together are rich in the semiconductor's anions, as the search could choose among a face's endings and add atoms; a real contact with fewer to draw on could have another barrier", "the search could add or remove atoms at the chemical potentials given, as if from a reservoir, and the interface energy includes what that gained; had the two crystals been their only source, with pure elements left over or the alloy's proportions shifted, the same cells would give 0.83 J/m², or less if those elements reacted in turn", "along (001) this ordered alloy is a stack of pure planes, and the search tried only three of each face's four endings, so which parent compound's layer meets the contact, and a surplus of up to a plane, may come from that limit or from only a slight preference"]}, "run_times": ["structure search with the learned potential PET-MAD, 3 runs (123 to 164 atoms): 668 to 1,099 s each on 16 vCPUs (AMD EPYC).", "r²SCAN relaxation in our DFT code (132 atoms): 129 s on 16 vCPUs (Intel Xeon).", "r²SCAN single point in our DFT code (132 atoms): 987 s on 16 vCPUs (Intel Xeon)."]}